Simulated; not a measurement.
{"formula": "La3Au3Bi4", "space_group": "I-43d", "property": "Pockels effect", "method": {"name": "r²SCAN perturbation theory for χ⁽²⁾, the Raman tensors and the Born charges, and r²SCAN+rVV10 finite displacements for the vibrations at Γ, in a clamped cell at 0 K and at low optical frequency", "program": "The DFT code, with our own scripts for combining those by Veithen, Gonze and Ghosez's formula", "known_error": "The error of these figures isn't known, since our tests against measurement counted no such run."}, "notes": ["A direction in square brackets is a lattice vector's.", "If spin–orbit coupling, which this response leaves out, makes the real gap narrower than r²SCAN's is without it, the electrons' response is probably larger, and if it closes or inverts the gap these values don't hold.", "The remaining notes are on the crystal's structure and ground state.", "The ground state's band edges weren't searched for again with spin–orbit coupling, so its gap with that may be too wide. The ground state's two gaps alone don't show whether spin–orbit coupling has inverted the bands.", "Without spin–orbit coupling, the gap in r²SCAN+rVV10 of a compound of Pb, Bi or Po can be far wider than the real one, as it is in PbTe and Bi₂Te₃.", "With spin–orbit coupling a gap in r²SCAN+rVV10 is usually too narrow, unless the bands are inverted, so it needn't be nearer the real one than the gap without."], "caution": "Some of these results are doubtful; see the notes after them.", "structure": {"cell": {"a": 10.334}, "sites": [["La", "12a", 0.375, 0, 0.25], ["Au", "12b", 0.875, 0, 0.25], ["Bi", "16c", 0.0874, 0.0874, 0.0874]], "relaxed_in": "r²SCAN+rVV10", "starting_structure": "a calculated one from the Materials Project"}, "values": {"largest_r_pm_per_V": null, "largest_n3r_pm_per_V": null, "largest_n3r_over_the_permittivity_along_the_field_pm_per_V": null}, "ground_state": {"method": "r²SCAN+rVV10", "program": "dft", "energy_above_hull_meV_per_atom": 0, "magnetic_order": "none"}, "notes_on_the_results": {"notes": ["This run failed a check, so its figures are only in these notes, as calculated, and aren't given as values. In r²SCAN+rVV10 the least direct gap is only 0.61 eV, under our limit of 0.7 eV, below which a response of third order depends strongly on the gap, and may not be converged.", "The electrons' response keeps r²SCAN's own gap, which is about 0.7 eV on its k-mesh, though a mesh can miss the band edges. The cell is clamped, as above its acoustic resonances, so the part that a piezoelectric strain adds is left out.", "r in pm/V, with its electrons' and its ions' parts in brackets, and x, y and z along a, b and c: r₄₁ = −1.15 (−1.05, −0.10), and symmetry gives the rest.", "The largest coefficient for any polarisation of the light and direction of the field is 1.33 pm/V, for light polarised along [111] and a field along [111]. The clamped permittivity along that field is 33.8.", "Of that coefficient, taken as positive, the electrons give +1.21 pm/V and the ions +0.12. The ions' largest parts come from the vibrations at 112 cm⁻¹ (+0.38 pm/V, with its kinetic energy 76% on La and 16% on Bi), 50 cm⁻¹ (−0.28 pm/V, with 58% on Au and 37% on Bi) and 46 cm⁻¹ (−0.15 pm/V, with 60% on Au, 25% on Bi and 16% on La).", "The electrons' refractive index n at low frequency is 5.334. A field E changes the refractive index n by −n³rE/2.", "The product n³r reaches 201 pm/V, for about the same light and field as r.", "The ratio of n³r to the clamped permittivity along the field reaches 5.95 pm/V, for about the same light and field as r."]}, "run_times": {"this_property": ["r²SCAN DFPT Raman tensors and χ⁽²⁾ with their ground state (20 atoms, 3×3×3 k-mesh, 7×7×7 k-mesh for the density and further k-points of its own for the field's response): 41 min on 16 vCPUs (Intel Xeon).", "r²SCAN+rVV10 finite-difference Γ-point phonons with their ground state (20 atoms, 5×5×5 k-mesh): 7.5 min on 16 vCPUs (AMD EPYC).", "r²SCAN DFPT permittivity and Born charges with their ground state (20 atoms, 5×5×5 k-mesh, further k-points of its own for the field's response): 3.4 min on 16 vCPUs (AMD EPYC).", "Together these used 14 vCPU-hours."]}}